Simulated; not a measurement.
{"series": "Cl on the dangling bonds in a stack of Si₂N₂O on Si(001)", "what_changes": "the site", "about": "These values are gathered from the members' own records, and the series may have further members that aren't given here. A pair of members is compared in the methods that have both. The methods disagree on it if two put it in opposite orders, each by more than any stated margin, and it's otherwise too close to tell if one is within that margin. Signs are counted likewise. A percentage is null where the mean size is within the margin. Agreement between methods doesn't show that they're right.", "quantities": [{"quantity": "the binding energy against the free atoms or radicals, in eV, with the Fermi level at mid-gap in Si", "methods_and_checks": ["Plane-wave PAW DFT, with waves that fade out about a cutoff of 510 eV and end at 561, the one k-point (¼, ¼, ¼) and 0.01 eV of Gaussian smearing. The meta-GGA r²SCAN and the screened hybrid HSE06 each relaxed all the atoms, at a fixed lattice. The learned potential PET-MAD proposed the forms. Each defect is in its lowest held charge, and a group such as OH is whole unless a note says otherwise. A layer's band edges are calculated apart, in the same functional on a k-mesh, and lined up by the potential at its inner atoms. They are the bulk material's, and lack a thin layer's confinement, though a monolayer's are those of the lone sheet. A crystal's have r²SCAN's shift from spin–orbit coupling, which nothing else has, and a glass's lie in the tails of its bands. Against 10 measured activation energies of H₂'s reaction with dangling bonds and of the H's loss, with zero-point terms, HSE06 was 0.35 eV off on average (16% of their size). That missed our marks, but beat predicting no change between like cases. The others' mean misses were: HISS 0.36 eV (17%), r²SCAN 0.39 eV (18%). At the Si and Ge of a channel, its barriers counted from H₂ in the gas were on average 0.33 eV too low (21%), and its energies to free an H atom 0.48 eV too high (18%). Some of the measured barriers count from H₂ dissolved in the oxide, which could move that first error by 0.1 eV (6%) either way. Those are all in Si, SiGe, SiC or SiO₂, and no other material's, passivant's or step's energy was checked. r²SCAN's anharmonic X–H stretches were on average 2.6% from 12 measured ones, some of them on free surfaces. That failed our check, as it did no better between like cases than predicting no change. Against 10 measured levels of dangling bonds at Si and SiC under SiO₂, HSE06 was 0.58 eV off on average (28% of the gap). That failed our check, as it did no better between like cases than predicting no change. On Si its +1/0 levels were on average 0.31 eV too low (28%), and its 0/−1 levels 0.13 eV too high (12%). On SiC those of a C adatom over a second-layer C, which may not be the measured centre, were 2.01 eV too high (62%). Against 46 measured levels of main-group defects in bulk crystals, placed in the middle of such stacks' channels, HSE06 gave a value for 43, and was 0.13 eV off on average (7% of the gap). That missed our marks, but beat predicting no change between like cases. Against 24 measured levels of transition metals placed likewise, HSE06 was 0.18 eV off on average (13% of the gap). That passed our check. Against 9 measured levels in insulators, which are less surely assigned, HSE06 gave a value for 7, and was 0.54 eV off on average (8% of the insulator's calculated gap), mostly too low. That missed our marks, but beat predicting no change between like cases. Against 36 measured valence offsets at insulators, HSE06 was 0.73 eV off on average (36% of their size), mostly too low. That missed our marks, but beat predicting no change between like cases. HSE06's isotropic hyperfine couplings were a median of 22% from 9 measured ones. That missed our marks, but beat predicting no change between like cases."], "members": [{"member": "a dangling bond on Si, backed by three Si (a centre of the Pb family), at H119, 0.9 Å into the Si from interface 1, Si(001) under Si₂N₂O", "note": "The stack was built round an H atom at this site, so a larger passivant may have less room than one that was there as the insulator grew.", "HSE06": 2.65, "HISS": 2.74, "r²SCAN": 2.78}, {"member": "a dangling bond on Si, backed by three Si, at H120, 1.0 Å into the Si from interface 2, Si(001) under Si₂N₂O", "note": "The stack was built round an H atom at this site, so a larger passivant may have less room than one that was there as the insulator grew.", "HSE06": 2.57, "HISS": 2.61, "r²SCAN": 2.69}, {"member": "a dangling bond on Si, backed by two N and one O, at H176, 3.4 Å into the amorphous Si₂N₂O from interface 2, Si(001) under Si₂N₂O", "note": "At mid-gap HSE06 has the charge +1 when bare, and 0 with the passivant. The stack was built round an H atom at this site, so a larger passivant may have less room than one that was there as the insulator grew.", "HSE06": 1.24, "HISS": 1.29, "r²SCAN": 1.67}, {"member": "a dangling bond on Si, backed by two N and one O, at H178, 3.5 Å into the amorphous Si₂N₂O from interface 1, Si(001) under Si₂N₂O", "note": "The stack was built round an H atom at this site, so a larger passivant may have less room than one that was there as the insulator grew.", "HSE06": 3.53, "HISS": 3.62, "r²SCAN": 3.67}], "agreement": {"margin": 0.05, "all methods": {"on_each_member's_sign": {"agree": 4, "disagree": 0}, "on_each_pair's_order": {"agree": 6, "disagree": 0}}, "HISS against HSE06": {"on_each_member's_sign": {"agree": 4, "disagree": 0}, "on_each_pair's_order": {"agree": 6, "disagree": 0}, "mean_difference": 0.0675, "mean_absolute_difference_as_percent_of_the_mean_size": 2.7, "mean_absolute_difference_in_changes_between_members_as_percent_of_their_mean_size": 2.7}, "r²SCAN against HSE06": {"on_each_member's_sign": {"agree": 4, "disagree": 0}, "on_each_pair's_order": {"agree": 6, "disagree": 0}, "mean_difference": 0.205, "mean_absolute_difference_as_percent_of_the_mean_size": 8.2, "mean_absolute_difference_in_changes_between_members_as_percent_of_their_mean_size": 13.5}}}, {"quantity": "the energy that passivation takes up, in eV, with atoms exchanged with their elements and the Fermi level at mid-gap in Si", "methods_and_checks": ["Plane-wave PAW DFT, with waves that fade out about a cutoff of 510 eV and end at 561, the one k-point (¼, ¼, ¼) and 0.01 eV of Gaussian smearing. The meta-GGA r²SCAN and the screened hybrid HSE06 each relaxed all the atoms, at a fixed lattice. The learned potential PET-MAD proposed the forms. Each defect is in its lowest held charge, and a group such as OH is whole unless a note says otherwise. A layer's band edges are calculated apart, in the same functional on a k-mesh, and lined up by the potential at its inner atoms. They are the bulk material's, and lack a thin layer's confinement, though a monolayer's are those of the lone sheet. A crystal's have r²SCAN's shift from spin–orbit coupling, which nothing else has, and a glass's lie in the tails of its bands. Against 10 measured activation energies of H₂'s reaction with dangling bonds and of the H's loss, with zero-point terms, HSE06 was 0.35 eV off on average (16% of their size). That missed our marks, but beat predicting no change between like cases. The others' mean misses were: HISS 0.36 eV (17%), r²SCAN 0.39 eV (18%). At the Si and Ge of a channel, its barriers counted from H₂ in the gas were on average 0.33 eV too low (21%), and its energies to free an H atom 0.48 eV too high (18%). Some of the measured barriers count from H₂ dissolved in the oxide, which could move that first error by 0.1 eV (6%) either way. Those are all in Si, SiGe, SiC or SiO₂, and no other material's, passivant's or step's energy was checked. r²SCAN's anharmonic X–H stretches were on average 2.6% from 12 measured ones, some of them on free surfaces. That failed our check, as it did no better between like cases than predicting no change. Against 10 measured levels of dangling bonds at Si and SiC under SiO₂, HSE06 was 0.58 eV off on average (28% of the gap). That failed our check, as it did no better between like cases than predicting no change. On Si its +1/0 levels were on average 0.31 eV too low (28%), and its 0/−1 levels 0.13 eV too high (12%). On SiC those of a C adatom over a second-layer C, which may not be the measured centre, were 2.01 eV too high (62%). Against 46 measured levels of main-group defects in bulk crystals, placed in the middle of such stacks' channels, HSE06 gave a value for 43, and was 0.13 eV off on average (7% of the gap). That missed our marks, but beat predicting no change between like cases. Against 24 measured levels of transition metals placed likewise, HSE06 was 0.18 eV off on average (13% of the gap). That passed our check. Against 9 measured levels in insulators, which are less surely assigned, HSE06 gave a value for 7, and was 0.54 eV off on average (8% of the insulator's calculated gap), mostly too low. That missed our marks, but beat predicting no change between like cases. Against 36 measured valence offsets at insulators, HSE06 was 0.73 eV off on average (36% of their size), mostly too low. That missed our marks, but beat predicting no change between like cases. HSE06's isotropic hyperfine couplings were a median of 22% from 9 measured ones. That missed our marks, but beat predicting no change between like cases."], "members": [{"member": "a dangling bond on Si, backed by three Si (a centre of the Pb family), at H119, 0.9 Å into the Si from interface 1, Si(001) under Si₂N₂O", "note": "The stack was built round an H atom at this site, so a larger passivant may have less room than one that was there as the insulator grew.", "HSE06": -1.35, "HISS": -1.54, "r²SCAN": -1.48}, {"member": "a dangling bond on Si, backed by three Si, at H120, 1.0 Å into the Si from interface 2, Si(001) under Si₂N₂O", "note": "The stack was built round an H atom at this site, so a larger passivant may have less room than one that was there as the insulator grew.", "HSE06": -1.26, "HISS": -1.4, "r²SCAN": -1.39}, {"member": "a dangling bond on Si, backed by two N and one O, at H176, 3.4 Å into the amorphous Si₂N₂O from interface 2, Si(001) under Si₂N₂O", "note": "At mid-gap HSE06 has the charge +1 when bare, and 0 with the passivant. The stack was built round an H atom at this site, so a larger passivant may have less room than one that was there as the insulator grew.", "HSE06": 0.06, "HISS": -0.09, "r²SCAN": -0.38}, {"member": "a dangling bond on Si, backed by two N and one O, at H178, 3.5 Å into the amorphous Si₂N₂O from interface 1, Si(001) under Si₂N₂O", "note": "The stack was built round an H atom at this site, so a larger passivant may have less room than one that was there as the insulator grew.", "HSE06": -2.23, "HISS": -2.41, "r²SCAN": -2.38}], "agreement": {"margin": 0.05, "all methods": {"on_each_member's_sign": {"agree": 3, "disagree": 1}, "on_each_pair's_order": {"agree": 6, "disagree": 0}}, "HISS against HSE06": {"on_each_member's_sign": {"agree": 3, "disagree": 1}, "on_each_pair's_order": {"agree": 6, "disagree": 0}, "mean_difference": -0.165, "mean_absolute_difference_as_percent_of_the_mean_size": 13.5, "mean_absolute_difference_in_changes_between_members_as_percent_of_their_mean_size": 2.6}, "r²SCAN against HSE06": {"on_each_member's_sign": {"agree": 3, "disagree": 1}, "on_each_pair's_order": {"agree": 6, "disagree": 0}, "mean_difference": -0.212, "mean_absolute_difference_as_percent_of_the_mean_size": 17.3, "mean_absolute_difference_in_changes_between_members_as_percent_of_their_mean_size": 13.6}}}]}